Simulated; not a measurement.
{"title": "Diffusion of Ru through Ag, by vacancies", "series": ["Guests in Ag, on the host's site", "Ru in elemental metals, on the host's site"], "method": "Plane-wave PAW DFT in our DFT code, in a neutral periodic cell of the ideal crystal, of fixed size, at 0 K, with no zero-point energy or spin–orbit coupling. The learned potential PET-MAD-S 1.6 proposed starting structures, and gives none of the values. r²SCAN relaxed them with quicker settings: a 2×2×2 k-mesh, a smearing of 0.2 eV, coarser grids, larger cores for a host's late metals, and plane waves that fade out around 390 eV. r²SCAN's energies are single points at those structures, on a 6×6×6 mesh (interpolated from a coarser one) with that cutoff at 450 eV and a search for lower electronic and magnetic states, and are extrapolated from a smearing of 0.1 eV to none. PBEsol, RPBE and optB86b-vdW gave single points on the coarse mesh, with spin only where r²SCAN has moments and with those structures stretched to each one's own lattice, and take r²SCAN's correction for the mesh.", "search": "The potential found 3 forms and tried 25 paths between them. r²SCAN then made 4 relaxations, screened the saddles that could matter by single points, and made 3 climbing-image elastic bands, from bent starts. No saddle's vibrations were calculated. The search allows one vacancy, within 5.3 Å of the guest, and at most one host atom on a wrong site, so it leaves out clusters of vacancies. This is diffusion through the perfect lattice, while in a real film grain boundaries are often much faster.", "definitions": "The migration barrier is the highest saddle of the lowest path found on which the guest can travel without end, over the defect's lowest form. The pair has to travel as a whole, so the vacancy must also get round the guest, or leave it and come back. A binding energy is positive where the two attract. The activation energies are the highest saddle over the lone guest on its site, with and without the cost of making the vacancy, and hold at low temperature while few guests are paired. But where a vacancy costs less than the binding energy, most guests on these sites are paired in equilibrium, so the one with equilibrium vacancies counts from the pair, and equals the migration barrier. Clusters aren't allowed for. A guest that prefers another sort of site has to pay that difference too. A removed host atom joins the host. A relaxation volume is by how much the defect would swell a free crystal, and directions are on the conventional cell's three axes.", "known_errors": "Against measurements, the main method's activation energies were 7% off on average (0.23 eV, and at worst 32% too low, for Pt in Pt) for self-diffusion in 9 metals, and 6% off on average (0.22 eV, and at worst 17% too high, for Al in Zr) for 14 solutes in Ni, W, Ti and Zr. Differences between guests in one host were off by 0.28 eV, which is 74% of their mean size, and 10 of the 11 over 0.3 eV had the right sign. That misses our mark for the differences. The barrier wasn't checked apart from the other terms. In tests, a final mesh 1.6 times as dense moved 9 barriers by 0.01 eV on average (0.4% of their size, and 0.03 eV at most), and 21 vacancies' formation energies by 0.03 eV on average (1.4% of their size, and 0.13 eV at most). Cells of twice the size moved 14 barriers by 0.09 eV on average (3.0% of their size, and 0.39 eV at most), and 12 vacancies' formation energies by 0.07 eV on average (2.3% of their size, and 0.29 eV at most). VASP in our DFT code's place moved 7 barriers by 0.01 eV on average (0.3% of their size, and 0.02 eV at most), and 4 vacancies' formation energies by 0.01 eV on average (0.3% of their size, and 0.02 eV at most). The search can miss a lower path or form. Of 53 routes that a test searched again, twice as hard and with other potentials, 4 ended with a saddle or a resting form over 0.1 eV lower, and 2 with one that much higher, by up to 23% of the barrier. Binding energies are less sure in proportion. The denser mesh moved 7 of them by 0.03 eV on average (9% of their size, and 0.06 eV at most), and the larger cells moved 10 by 0.04 eV (10%, and 0.14 eV at most).", "host": {"name": "Ag", "structure": "face-centred cubic", "space_group": "Fm-3m (225)", "r²SCAN lattice constants, Å": [4.105, 4.105, 4.105], "r²SCAN bulk modulus, GPa": 104, "supercell": "108 sites, at least 12.31 Å from their images"}, "values": {"migration barrier, eV": {"r²SCAN": 1.08, "PBEsol": 1.41, "RPBE": 1.1, "optB86b-vdW": 1.31}, "vacancy's formation energy, eV": {"r²SCAN": 0.84, "PBEsol": 0.99, "RPBE": 0.64, "optB86b-vdW": 0.95}, "activation energy with equilibrium vacancies, eV": {"r²SCAN": 1.91, "PBEsol": 2.35, "RPBE": 1.72, "optB86b-vdW": 2.22}, "binding energy of the lowest pair, eV": {"r²SCAN": 0.01, "PBEsol": 0.04, "RPBE": 0.01, "optB86b-vdW": 0.04}, "activation energy at a fixed concentration of vacancies, eV": {"r²SCAN": 1.07, "PBEsol": 1.36, "RPBE": 1.09, "optB86b-vdW": 1.27}, "r²SCAN binding energy of a pair 5.03 Å apart, eV": 0.01, "the path's highest hop that moves the guest": {"in which": "the guest moves 2.9 Å", "its top over the lowest pair, eV": {"r²SCAN": 1.08, "PBEsol": 1.41, "RPBE": 1.1, "optB86b-vdW": 1.31}}, "directions": "That barrier is for travel in all three dimensions.", "agreement": "r²SCAN, PBEsol, RPBE and optB86b-vdW put the migration barrier from 1.08 to 1.41 eV, a spread of 31% of r²SCAN's value."}, "rates": {"about": "Each is log₁₀ of a rate in s⁻¹, as ν exp(−E/kT) with that functional's energy. ν is 2.2 THz, the frequency in a sine-shaped well of the limiting hop's r²SCAN height, length and mass. That leaves out the entropy and the number of equivalent hops, which can add two or more decades, and an error of 0.1 eV is 0.75 decades at 400 °C.", "one pair's passages over the highest saddle": {"100 °C": {"r²SCAN": -2.2, "PBEsol": -6.6, "RPBE": -2.5, "optB86b-vdW": -5.4}, "400 °C": {"r²SCAN": 4.3, "PBEsol": 1.8, "RPBE": 4.1, "optB86b-vdW": 2.5}, "800 °C": {"r²SCAN": 7.3, "PBEsol": 5.7, "RPBE": 7.2, "optB86b-vdW": 6.2}}, "one guest atom's, with equilibrium vacancies": {"100 °C": {"r²SCAN": -13.5, "PBEsol": -19.5, "RPBE": -10.9, "optB86b-vdW": -17.6}, "400 °C": {"r²SCAN": -2.0, "PBEsol": -5.3, "RPBE": -0.5, "optB86b-vdW": -4.2}, "800 °C": {"r²SCAN": 3.4, "PBEsol": 1.3, "RPBE": 4.3, "optB86b-vdW": 1.9}}}, "the lowest form, in r²SCAN": {"form": "The guest is on a site of Ag, 0.02 Å from its centre. Empty site: Ag (5.0 Å from the guest).", "guest's nearest atoms' distances, Å": {"Ag": [2.87, 2.88, 2.88, 2.88, 2.88, 2.88, 2.88, 2.88, 2.88, 2.89, 2.89, 2.89]}, "guest's Bader charge, e": 0.06, "guest's Bader volume, Å³": 17.7, "guest's moment, μB": 1.64, "relaxation volume, Å³": -8.4, "guest's moment in the other methods, μB": {"PBEsol": 0.0, "RPBE": 1.31, "optB86b-vdW": 0.0}, "atoms around the guest (x y z from it, Å)": "Ag -2.03 0.00 -2.03; Ag 2.04 -2.03 0.01; Ag 0.00 -2.03 2.04; Ag 2.05 0.01 -2.03; Ag 0.01 2.05 -2.03; Ag -2.03 0.01 2.05; Ag -2.03 2.05 0.01; Ag -0.01 -2.05 -2.03; Ag -2.03 -2.05 -0.01; Ag 2.04 0.01 2.04; Ag 2.04 2.05 0.01; Ag 0.01 2.05 2.04"}, "the highest saddle, in r²SCAN": {"on a hop in which": "the guest moves 2.9 Å", "guest's nearest atoms' distances, Å": {"Ag": [2.68, 2.68, 2.68, 2.69, 3.05, 3.05, 3.07, 3.07]}, "guest's Bader charge, e": 0.14, "guest's Bader volume, Å³": 21.3, "guest's moment, μB": 2.05, "relaxation volume, Å³": -4.6, "atoms around the guest (x y z from it, Å)": "Ag -1.04 1.04 -2.24; Ag -1.04 1.04 2.24; Ag 1.05 -1.05 -2.23; Ag 1.05 -1.05 2.23; Ag -2.91 0.91 0.00; Ag -0.91 2.91 0.00; Ag 0.93 -2.92 0.00; Ag 2.92 -0.93 0.00"}, "path": {"about": "Energies here are r²SCAN's with the quicker settings, over form A, which is the lowest with the final ones. These hops can be repeated without end, and each round advances the guest by 2.05 Å along [0 0 1] on average.", "forms": {"A": {"energy, eV": 0.0, "form": "The guest is on a site of Ag, 0.02 Å from its centre. Empty site: Ag (5.0 Å from the guest)."}, "B": {"energy, eV": -0.02, "form": "The guest is on a site of Ag, 0.01 Å from its centre. Empty site: Ag (4.1 Å from the guest)."}, "C": {"energy, eV": 0.11, "form": "The guest is on a site of Ag, 0.0 Å from its centre. Empty site: Ag (2.9 Å from the guest)."}}, "hops": [{"from": "B", "to": "A", "in which": "an atom of Ag moves 2.83 Å", "top, eV": 0.57}, {"from": "A", "to": "C", "in which": "an atom of Ag moves 2.85 Å", "top, eV": 0.68}, {"from": "C", "to": "C", "in which": "the guest moves 2.9 Å", "top, eV": 0.99}, {"from": "C", "to": "A", "in which": "an atom of Ag moves 2.85 Å", "top, eV": 0.68}, {"from": "A", "to": "B", "in which": "an atom of Ag moves 2.83 Å", "top, eV": 0.57}]}, "run_times": ["r²SCAN relaxation of the perfect supercell, in our DFT code (108 atoms): 87 s on 16 vCPUs (AMD EPYC).", "r²SCAN single points at the full cutoff, on the fine mesh with a search for lower electronic states, and on the coarse mesh, in our DFT code, 6 runs (107 to 108 atoms): 39 to 55 s each on one H100.", "single points in PBEsol, RPBE, optB86b-vdW, in our DFT code, 4 runs (107 to 108 atoms): 11 to 102 s each on one H100.", "relaxations of a reference crystal or molecule in each functional, in our DFT code, 4 runs (1 to 2 atoms): 6 to 16 s each on 8 vCPUs (AMD EPYC, Intel Xeon).", "a search for forms and paths with the learned potential PET-MAD-S 1.6, which only proposes structures (107 atoms): 553 s on 8 vCPUs (AMD EPYC).", "a stretch of the search for the lowest path, which is many r²SCAN relaxations and elastic bands, in our DFT code (107 atoms): 227 s on one H100.", "a search for single sites' forms with the learned potential PET-MAD-S 1.6, which only proposes structures, 2 runs (107 to 108 atoms): 145 to 315 s each on 4 vCPUs (AMD EPYC, Intel Xeon).", "r²SCAN relaxations of one site, in our DFT code, 2 runs (107 to 108 atoms): 76 to 513 s each on 8 vCPUs (AMD EPYC, AMD EPYC 9755)."]}